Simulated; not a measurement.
{"formula": "PtI2Cl2", "space_group": "Cmmm", "property": "band gap", "method": {"name": "HSE06, without phonons or spin–orbit coupling, but for the values that name the coupling", "program": "dft", "known_error": "We have no test on such crystals, and in our tests on nine compounds of Pd, Pt or Ir without moments, none an oxide, fluoride or chloride, HSE06 missed the measured gap by 0.3 eV on average, either way."}, "notes": ["HSE06's band edges were sought on its k-mesh, at points where the ground state's bands lie at or near their edges, and where its own levels pointed to a narrower gap. So a place that symmetry doesn't fix is usually taken from those bands, and is only rough.", "The change that spin–orbit coupling makes to the gap is from HSE06 made self-consistent with it.", "Coordinates of k are in the reciprocal axes of the conventional cell."], "values": {"band_gap_eV": 1.22, "gap_type": "indirect", "valence_top_at": "zone-boundary point k = (0, 1, 0)", "conduction_bottom_at": "near k = (0, 0.49, 0.23)", "least_direct_gap_eV": 1.39, "least_direct_gap_at": "zone-boundary point k = (0, 0, 0.5)", "band_gap_with_spin_orbit_eV": 1.18, "least_direct_gap_with_spin_orbit_eV": 1.29}, "structure": {"cell": {"a": 8.014, "b": 8.788, "c": 3.946}, "sites": [["Pt", "2a", 0, 0, 0], ["I", "4j", 0, 0.2055, 0.5], ["Cl", "4g", 0.2924, 0, 0]], "relaxed_in": "r²SCAN+rVV10", "starting_structure": "a guess, made by putting other elements into another crystal's structure, and relaxing or resizing it with learned potentials"}, "ground_state": {"method": "r²SCAN+rVV10", "program": "dft", "energy_above_hull_meV_per_atom": 0, "band_gap_eV": 0.47, "band_gap_with_spin_orbit_eV": 0.52, "magnetic_order": "none"}, "notes_on_the_results": {"notes": ["The coupling changes the ground state's gap by at most a third, and on average narrows its direct gaps by under a third of the least one, so the bands are taken not to be inverted by it."]}, "run_times": {"this_property": ["HSE06 single point with band energies (5 atoms, 147 k-points, bands at 6 k-points): 14 s on 16 vCPUs (AMD EPYC).", "HSE06+SOC single point with band energies (5 atoms, 147 k-points, bands at 3 k-points): 1.9 min on 16 vCPUs (AMD EPYC).", "Together these used 34 vCPU-minutes."]}}